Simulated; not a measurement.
{"formula": "KRhTe2", "space_group": "P-3m1", "property": "relaxed structure and formation energy", "method": {"name": "r²SCAN+rVV10", "program": "dft"}, "notes": ["A learned potential took the relaxation's first steps, and DFT finished it. No distortion of lower symmetry was looked for, except any that an order of spins or orbitals brings, so the crystal may be unstable against one.", "The values with spin–orbit coupling rest on a further run, with no atom moved. All the others leave it out.", "The hull is built from a list of measured and predicted phases of these elements, in the same method. Most of those were relaxed by a learned potential and then loosely by DFT, which in a few left the potential's cell as it was.", "In our tests the cohesive energies of 22 transition metals missed by 0.4 eV per atom on average, and a compound carries its elements' errors in proportion.", "The formation energy is relative to bcc K, fcc Rh and trigonal Te.", "Our list of phases has no other structure of this formula, so none was compared.", "Without spin–orbit coupling, a narrow gap in r²SCAN+rVV10 of a compound of Sb, Te, Hg or Tl can be too wide as well as too narrow.", "With spin–orbit coupling a gap in r²SCAN+rVV10 is usually too narrow, so it needn't be nearer the real one than the gap without."], "caution": "Some of these results are doubtful; see the notes after them.", "values": {"formation_energy_eV_per_atom": -0.742, "energy_above_hull_meV_per_atom": 5, "cohesive_energy_eV_per_atom": 3.68, "band_gap_eV": 0.68, "gap_is_direct": false, "least_direct_gap_eV": 1.11, "density_g_per_cm3": 5.94, "volume_Å3_per_atom": 27.74, "magnetic_order": "none", "formation_energy_with_spin_orbit_eV_per_atom": -0.732, "band_gap_with_spin_orbit_eV": 0.35, "least_direct_gap_with_spin_orbit_eV": 0.94, "dimensions_of_bonding": 3, "is_polar": false, "nearest_neighbours_Å": {"Rh–Te": 2.69, "K–Te": 3.47}, "neighbours": {"K": "6 Te at 3.47 Å", "Rh": "6 Te at 2.69 Å [RhTe₆ octahedron, angles 81 to 99°]", "Te": "3 Rh at 2.69 Å and 3 K at 3.47 Å"}, "shortest_distances_of_other_pairs_Å": {"K–Rh": 3.85}, "lowest_mixture_of_other_formulas": [{"formula": "KRh4Te8", "space_group": "C2/m", "share_of_atoms": 0.382, "formation_energy_eV_per_atom": -0.586, "structure_is_from": "our own calculations"}, {"formula": "K5Te3", "space_group": "I4/m", "share_of_atoms": 0.353, "formation_energy_eV_per_atom": -1.177, "structure_is_from": "the Materials Project"}, {"formula": "RhTe", "space_group": "P2_1/c", "share_of_atoms": 0.265, "formation_energy_eV_per_atom": -0.406, "structure_is_by_analogy": true}], "energy_above_that_mixture_meV_per_atom": 5}, "structure": {"cell": {"a": 4.078, "c": 7.705}, "sites": [["K", "1a", 0, 0, 0], ["Rh", "1b", 0, 0, 0.5], ["Te", "2d", "1/3", "2/3", 0.3309]], "relaxed_in": "r²SCAN+rVV10", "before_relaxation": {"source": "a calculated one from the Alexandria database", "space_group": "P-3m1", "cell": {"a": 4.139, "c": 7.765}, "sites": [["K", "1a", 0, 0, 0], ["Rh", "1b", 0, 0, 0.5], ["Te", "2d", "1/3", "2/3", 0.3346]]}}, "notes_on_the_results": {"notes": ["With a gap as narrow as this crystal's, r²SCAN+rVV10 can put the wrong valley lowest, as it does in Ge.", "Through its 6 Te, Rh shares edges with 6 Rh. That count leaves out K.", "The relaxed crystal is itself among the listed phases, one from Alexandria.", "No moments survive from a start with parallel spins.", "The band gap is indirect, from Γ to a point near k = (0.27, 0, 0.33). The least direct gap lies at a point near k = (0.23, 0, 0.27). Here k is in the reciprocal axes of the conventional cell."], "on_the_method": {"known_error": "On compounds with a large volume per atom in our tests, it missed measured formation enthalpies by 0.06 eV per atom and volumes by 1.7% on average. Its competing phases and elements may have used any of our builds. Put on one zero, their energies agreed within 0.13 meV per atom in nine of ten, but about one magnetic run in fifty ended in another state."}}, "run_times": {"relaxation_and_ground_state": ["The learned potential PET-MAD, first guess at the structure, which DFT may not use (4 atoms): 14 s on 4 vCPUs (AMD EPYC).", "r²SCAN+rVV10 single point, 4 runs (4 atoms): from 5 s (144 k-points) to 11 s (405 k-points) on 4 vCPUs (Intel Xeon), summing to 34 s.", "r²SCAN+rVV10 relaxation (4 atoms, 196 k-points, 5 steps): 9 s on 4 vCPUs (Intel Xeon).", "r²SCAN+rVV10 single point with band energies, 2 runs (4 atoms, 243 k-points): 6 s (bands at 15 k-points) and 8 s (bands at 140 k-points) on 4 vCPUs (Intel Xeon).", "r²SCAN+rVV10+SOC single point with band energies (4 atoms, 144 k-points, bands at 12 k-points): 10 s on 4 vCPUs (Intel Xeon).", "r²SCAN+rVV10+SOC single point with band energies (4 atoms, 144 k-points, with a search for the band edges over many further k-points): 8 s on 16 vCPUs (Intel Xeon).", "Together these used 7.5 vCPU-minutes."]}}